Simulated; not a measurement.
{"formula": "NaUO2F2", "space_group": "P2_1/c", "property": "relaxed structure and formation energy", "method": {"name": "r²SCAN+U (U = 1 eV on uranium)", "program": "dft", "known_error": "On oxides and halides of Ce and uranium in our tests, it missed measured formation enthalpies by 0.04 eV per atom on average."}, "notes": ["A learned potential took the relaxation's first steps, and DFT finished it. No distortion of lower symmetry was looked for, except any that an order of spins or orbitals brings, so the crystal may be unstable against one.", "The values with spin–orbit coupling rest on a further run, with no atom moved and the spins started along c. All the others leave it out.", "The hull is built from a list of measured and predicted phases of these elements, in the same method. Most of those were relaxed by a learned potential and then loosely by DFT, which in a few left the potential's cell as it was.", "The energies of the metals with a U, and of O₂, F₂ and Cl₂, each have a shift that is fitted to measured formation enthalpies.", "In our tests on fluorides of Cr and Co, the method favoured the metal's higher valence by about 0.2 eV per metal atom, which bears on the energy above the hull.", "A label such as O1 counts that element's sites, in the structure's order.", "The formation energy is relative to bcc Na, uranium's fitted energy, O₂'s fitted energy and F₂'s fitted energy.", "Our list of phases has no other structure of this formula, so none was compared.", "The moments on uranium are the spins alone, without the orbital moment, which opposes the spin and is usually as large or larger. The real moments on uranium, and their order, may be quite different, or they may vanish.", "Uranium has no stable isotope, so this crystal is radioactive.", "The formation energy isn't corrected for spin–orbit coupling.", "In our tests on UO₂, CeO₂ and CeF₃, the gap in r²SCAN+U was about 1 to 3 eV too narrow (against the measured gaps in Chen and Kaltsoyannis, J. Phys. Chem. C 126, 11426, 2022; Lukens et al., Chemical Science, 2023; and Itoh et al., Journal of Luminescence, 2009).", "With spin–orbit coupling a gap in r²SCAN+U is usually too narrow, so it needn't be nearer the real one than the gap without.", "r²SCAN+U can choose the wrong magnetic order, or give one to a crystal that really has none."], "caution": "Some of these results are doubtful; see the notes after them.", "structure": {"cell": {"a": 8.136, "b": 5.701, "c": 7.957, "beta": 100.6}, "sites": [["Na", "4e", 0.1625, 0.2365, 0.3525], ["U", "4e", 0.3334, 0.7405, 0.187], ["O", "4e", 0.3176, 0.6264, 0.9316], ["O", "4e", 0.4371, 0.0771, 0.7972], ["F", "4e", 0.0939, 0.5681, 0.1869], ["F", "4e", 0.1917, 0.0534, 0.0957]], "relaxed_in": "r²SCAN+U (U = 1 eV on uranium)", "before_relaxation": {"source": "a guess, made by putting other elements into another crystal's structure, and relaxing or resizing it with learned potentials", "space_group": "P2_1/c", "cell": {"a": 8.35, "b": 5.622, "c": 7.902, "beta": 101.19}, "sites": [["Na", "4e", 0.1524, 0.2299, 0.3533], ["U", "4e", 0.3327, 0.7424, 0.1908], ["O", "4e", 0.313, 0.6231, 0.9348], ["O", "4e", 0.444, 0.0727, 0.795], ["F", "4e", 0.0984, 0.5662, 0.1902], ["F", "4e", 0.1928, 0.0589, 0.0964]]}}, "values": {"formation_energy_eV_per_atom": -3.396, "energy_above_hull_meV_per_atom": 7, "band_gap_eV": 2.54, "gap_is_direct": true, "least_direct_gap_eV": 2.54, "density_g_per_cm3": 6.06, "volume_Å3_per_atom": 15.12, "magnetic_order": "antiferromagnetic", "kind_of_order_is_decided_in_this_method": true, "net_moment_μB_per_formula_unit": 0.0, "band_gap_with_spin_orbit_eV": 2.17, "dimensions_of_bonding": 3, "is_polar": false, "nearest_neighbours_Å": {"U–O": 2.11, "U–F": 2.18, "Na–F": 2.25}, "neighbours": {"Na": "4 F at 2.25 to 2.35 Å and 2 O at 2.44 and 2.58 Å [NaF₄O₂ octahedron, angles 72 to 107°]", "U": "4 O (1 at 2.11 and 3 at 2.12 Å) and 2 F at 2.18 Å [UO₄F₂ octahedron, angles 84 to 97°]", "O1": "2 U at 2.11 and 2.12 Å (140° apart) and 1 Na at 2.44 Å", "O2": "2 U at 2.12 Å (136° apart) and 1 Na at 2.58 Å", "F1": "1 U at 2.18 Å and 2 Na at 2.27 and 2.31 Å", "F2": "1 U at 2.18 Å and 2 Na at 2.25 and 2.35 Å"}, "shortest_distances_of_other_pairs_Å": {"Na–U": 3.51, "U–U": 3.93, "Na–Na": 3.98}, "lowest_mixture_of_other_formulas": [{"formula": "U3O7F", "space_group": "Amm2", "share_of_atoms": 0.458, "formation_energy_eV_per_atom": -3.533, "structure_is_by_analogy": true}, {"formula": "Na5U2O4F9", "space_group": "C2/c", "share_of_atoms": 0.208, "formation_energy_eV_per_atom": -3.232, "structure_is_by_analogy": true}, {"formula": "Na2UF6", "space_group": "P3", "share_of_atoms": 0.188, "formation_energy_eV_per_atom": -3.619, "structure_is_from": "the Materials Project"}, {"formula": "NaF", "space_group": "Fm-3m", "share_of_atoms": 0.146, "formation_energy_eV_per_atom": -2.962, "structure_is_from": "the Materials Project"}], "energy_above_that_mixture_meV_per_atom": 7}, "notes_on_the_results": {"notes": ["Through its 2 O and 4 F, Na shares edges with 2 U, and corners with 4 Na (Na–F–Na 120 to 123°) and 4 U. Through its 4 O and 2 F, U shares edges with 2 Na, and corners with 4 Na and 4 U (U–O–U 136 to 140°).", "The relaxed crystal is itself among the listed phases, one built by analogy with a form of NaNbO₂F₂.", "Occupations of the f shells' natural orbitals, out of 1 for each spin, with U = 1 eV on uranium: U, majority 1.00, 0.25, 0.20, 0.19, 0.08 × 2, 0.07 and minority 0.18, 0.15, 0.14, 0.08 × 2, 0.07, 0.00. These 5f orbitals are found without spin–orbit coupling, which would mix them, so the real states are combinations of them.", "The electrons with a U may settle in several states, and this is the lowest that a search found in this cell.", "The band gap is direct, at a point near k = (0.07, 0.17, −0.01). The valence bands are as high at Γ, to within 0.01 eV. The conduction bands are as low at a point near k = (0.28, 0.18, −0.01), to within 0.01 eV. Here k is in the reciprocal axes of the conventional cell."]}, "run_times": {"relaxation_and_ground_state": ["The learned potential PET-OMat, first guess at the structure, which DFT may not use (24 atoms): 9 s on 4 vCPUs (Intel Xeon).", "r²SCAN+U single point, 8 runs (24 atoms): from 56 s (18 k-points, light settings) to 2.5 min (24 k-points, spin-polarised) on 4 vCPUs (Intel Xeon), summing to 14 min.", "r²SCAN+U single point, 15 runs (spin-polarised): from 20 s (24 atoms, 18 k-points, light settings) to 4.8 min (24 atoms, 120 k-points) on 16 vCPUs (Intel Xeon), summing to 17 min.", "r²SCAN+U search for the lowest filling of the orbitals, 2 runs (24 atoms, 8 k-points, spin-polarised, light settings): 50 to 74 s each on 4 vCPUs (Intel Xeon).", "r²SCAN+U relaxation (24 atoms, 24 k-points, spin-polarised, 9 steps): 3.2 min on 16 vCPUs (Intel Xeon).", "r²SCAN+U single point with band energies, 3 runs (24 atoms, spin-polarised): from 36 s (18 k-points, bands at 19 k-points) to 4.5 min (120 k-points, bands at 126 k-points) on 16 vCPUs (Intel Xeon), summing to 7.5 min.", "r²SCAN+U+SOC single point with band energies, 2 runs (24 atoms, 18 k-points): 12 min (bands at 19 k-points) and 32 min (with a search for the band edges over many further k-points) on 16 vCPUs (Intel Xeon).", "Together these used 20 vCPU-hours."]}}